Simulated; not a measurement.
{"formula": "ZnVMoO4", "space_group": "C2/c", "property": "orbital make-up of the electronic states", "method": {"name": "r²SCAN+U (U = 1 eV on V and 2.7 eV on Mo), with Löwdin's projections of the states", "program": "our DFT code", "known_error": "In our tests on eleven compounds of Cr to Ni, VASP's U, which acts on other orbitals than our DFT code's, gave the d states 1 to 9 points more of the valence edge, in one made the lowest empty state another band's, and moved the d states' centre up by up to 0.4 eV and the anion's p down by up to 0.6 in the five where those were compared, while another choice of orbitals often changes a share by 10 to 60% of itself."}, "notes": ["Our DFT code projects the states on free atoms' orbitals, made orthogonal by Löwdin's method, and our own script averages over energy, so counts and shares are approximate.", "A shell's centre is the mean energy of the middle 80% of its filled states, over all its element's atoms, and its marks are the means around their 10% and 90% points. Its count includes its share of the bonds, so a formally empty shell has one too.", "What a shell has below the lowest energy that is counted, as in the 2s bands of N, O and F, is left out, so its count can be short.", "In our tests against measurement (in arXiv:1505.05245 and arXiv:2007.11150), r²SCAN put the d states of Zn and Cd 1.6 to 3.2 eV too high.", "Energies are from the valence-band top, and states are counted down to −12 eV, or −17 for Zn 3d. A shell may have gaps between its marks, so its centre is a mean and needn't be a level. Weight in a distant band can pull a mark far out, and the centre too.", "The U lowers the filled states of the shell that it acts on and raises the empty ones, so these figures depend on its size.", "The shares of the highest filled and the lowest empty state are means over any states that are degenerate with them. Those within 0.3 eV can differ, since a flatter band nearby can outweigh that state.", "The rest of the states lies in shells that aren't named, such as most elements' outer s, or in no orbital, as between the atoms. Most metals' empty p shells aren't projected on, so their neighbours' counts and shares take in part of that weight.", "The remaining notes are on the crystal's structure and ground state.", "The gap in r²SCAN+U may be too narrow, but a U on Mo or W can also open a gap in a crystal that is really a metal.", "r²SCAN+U can choose the wrong magnetic order, or give one to a crystal that really has none.", "With a U, an order of the d orbitals can distort a crystal far more than it really does."], "caution": "The crystal's structure or ground state is in some doubt; see the notes after the results.", "values": {"filled_shells": {"Zn 3d": {"electrons_per_atom": 9.9, "centre_eV": -6.15, "lower_mark_eV": -7.1, "upper_mark_eV": -3.9}, "V 3d": {"electrons_per_atom": 3.1, "centre_eV": -2.51, "lower_mark_eV": -6.2, "upper_mark_eV": -0.3}, "Mo 4d": {"electrons_per_atom": 4.1, "centre_eV": -3.45, "lower_mark_eV": -7.0, "upper_mark_eV": -0.9}, "O 2p": {"electrons_per_atom": 5.1, "centre_eV": -4.71, "lower_mark_eV": -7.0, "upper_mark_eV": -2.5}}, "shares_within_0.3_eV_of_the_valence_band_top_percent": {"V 3d": 56, "O 2p": 27, "Mo 4d": 14, "Zn 3d": 1, "the rest": 3}, "shares_within_0.3_eV_of_the_conduction_band_bottom_percent": {"V 3d": 83, "O 2p": 10, "Mo 4d": 5, "the rest": 2}, "shares_of_the_highest_filled_state_percent": {"V 3d": 49, "O 2p": 33, "Mo 4d": 16, "Zn 3d": 1, "the rest": 1}, "shares_of_the_lowest_empty_state_percent": {"V 3d": 83, "O 2p": 10, "Mo 4d": 3, "the rest": 4}}, "structure": {"cell": {"a": 8.543, "b": 8.617, "c": 6.031, "beta": 134.48}, "sites": [["Zn", "4e", 0, 0.3756, 0.25], ["V", "4c", 0.25, 0.25, 0], ["Mo", "4a", 0, 0, 0], ["O", "8f", 0.0071, 0.2463, 0.9855], ["O", "8f", 0.2447, 0.0164, 0.9933]], "relaxed_in": "r²SCAN+U (U = 1 eV on V and 2.7 eV on Mo)", "starting_structure": "a calculated one from the Alexandria database"}, "ground_state": {"method": "r²SCAN+U", "program": "our DFT code", "energy_above_hull_meV_per_atom": 7, "magnetic_order": "antiferromagnetic"}, "notes_on_the_results": {"notes": ["The remaining notes are on the crystal's structure and ground state.", "The crystal's structure is within 0.1 Å of space group Imma.", "The crystal's relaxation began in space group Imma with 14 atoms in the primitive cell, and didn't keep that symmetry.", "The electrons with a U may settle in several states, and this is the lowest that a search found in this cell.", "A U works against bonds between atoms of Mo or W, and favours moments in their place: in our tests with r²SCAN, it removed the pairs of MoO₂'s measured structure, and took the real La₂Mo₂O₇ from 9 to 67 meV per atom above the hull. Here such atoms have moments and lie near enough to bond, so those moments, the structure and any gap may be false, and the crystal may seem more stable than it is."]}, "run_times": {"this_property": ["Our DFT code, r²SCAN+U single point with density of states (14 atoms, 150 k-points, 1,573-point k-mesh for the density of states, spin-polarised): 2.0 min on 16 vCPUs (AMD EPYC)."]}}